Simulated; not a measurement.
{"material": "NbCrN on GaAs(001)", "family": "metallic compounds on III–V and II–VI semiconductors", "design": {"semiconductor": "GaAs", "face": "(001)", "contact": "NbCrN"}, "name": "NbCrN on GaAs(001)", "semiconductor": "GaAs", "semiconductor_face": "(001)", "contact": "NbCrN", "contact_structure": "relaxed from COD 1528599", "contact_space_group": "P4/nmm", "spin": "none, so any magnetic order is left out", "terminating_element": null, "segregated_element": null, "method": "Periodic cells of alternating semiconductor and contact, each with two interfaces and its own orientation of the contact, which takes the strain. The learned potential PET-MAD chose each cell's endings and arrangement. Our DFT code then relaxed all but the semiconductor's middle in r²SCAN (PAW, 480 eV). A barrier joins r²SCAN's Fermi level to the bulk's HSE06 band edges through the electrostatic potential in that middle, with spin–orbit coupling in the valence edge. It and the interface energy are means of the cell's two interfaces. The interface energy is against the bulk semiconductor and the strained contact, whose strain energy is the learned potential's, at the chemical potentials given, which are in the middle of any range that is left free, and against the pure element for any added atoms. That with no reservoir has each cell at the potentials that favour it least, of those that the two crystals allow. A relaxation has settled once its forces are under 0.12 eV/Å and the next step promises under 0.03 eV, or once they are under 0.35 eV/Å and two steps have gained under 0.03 eV.", "check_against_measurements": {"summary": "This method failed its comparison with measurements on such contacts. Against 47 published barriers of cleanly laid contacts on III–V crystals, nearly all pure metals and two on an antimony-covered face, it was 0.30 eV off (root mean square), and 0.19 eV too low on average. The difference between two contacts on one crystal was 0.22 eV off, which is worse than the 0.17 eV of predicting none, though the difference between two semiconductors under one metal did beat that. These compounds, the ordered alloys and interface energies are unchecked. So these values are this method's, and aren't known to be a real contact's.", "properties": {}}, "notes": ["with one cell, the barrier is that of the arrangement found, and another search could give a different one", "arsenic's chemical potential is against its layers as r²SCAN relaxed them, which lie much further apart than in grey arsenic", "every interface is clean and at 0 K; the search lets the outer 3 to 4 Å of each crystal mix, which for a reactive metal can take up most or all of the contact, as that may be only 11 Å thick", "the search is short and can miss the lowest arrangement, and the barriers have no image lowering or band bending", "the k-mesh is shifted to leave out the zone's centre, so states at a band's very edge aren't sampled; a negative barrier means that the Fermi level lies in the band, and its size is rough", "VASP supplied the band edges' small steps from the k-mesh to the true extrema, and the spin–orbit shift"], "caution": "Some of these results are doubtful; see the notes after them.", "electron_barrier_eV": 0.49, "hole_barrier_eV": 0.74, "hse06_band_gap_eV": 1.23, "interface_energy_J_per_m2": 0.56, "interface_energy_with_no_reservoir_J_per_m2": 2.75, "values_are": "means over the cells", "cells_without_a_result": 0, "barrier_standard_error_eV": 0.14, "barrier_standard_error_is": "from the 0.14 eV by which such a contact's cells usually scatter", "chemical_potentials_against_the_elements_eV": {"Ga": -0.45, "As": -0.45, "Nb": -0.89, "Cr": -0.89, "N": -0.89}, "cells": [{"contact_face": "(001)", "contact_strains_percent": [-0.7, -0.7], "area_angstrom2": 80.4, "formula": "As45Cr36Ga40N54Nb56", "electron_barrier_eV": 0.49, "hole_barrier_eV": 0.74, "interface_energy_J_per_m2": 0.56, "rough_electron_barriers_at_the_semiconductors_upper_and_lower_faces_from_the_field_in_its_middle_eV": [0.61, 0.36], "k_mesh": [4, 4, 1], "largest_force_eV_per_angstrom": 0.117, "relaxation_settled": true, "thickest_mixed_layer_angstrom": 0.0, "contact_atoms": 146, "contact_atoms_over_3.6_angstrom_from_the_semiconductors": 110, "structure_from_the_learned_potential": {"lattice_angstrom": [[4.01, 8.019, 0.0], [-8.019, 4.01, 0.0], [4.074, 1.708, 44.865]], "species": ["Nb", "Nb", "Nb", "Nb", "Nb", "Nb", "Nb", "Nb", "Nb", "N", "N", "N", "N", "N", "N", "N", "N", "N", "N", "N", "N", "N", "N", "N", "N", "Nb", "Nb", "N", "N", "Nb", "Nb", "Nb", "Nb", "Nb", "Nb", "Nb", "Nb", "As", "As", "As", "As", "As", "Ga", "Ga", "Ga", "Ga", "Ga", "As", "As", "As", "As", "As", "Ga", "Ga", "Ga", "Ga", "Ga", "As", "As", "As", "As", "As", "Ga", "Ga", "Ga", "Ga", "Ga", "As", "As", "As", "As", "As", "Ga", "Ga", "Ga", "Ga", "Ga", "As", "As", "As", "As", "As", "Ga", "Ga", "Ga", "Ga", "Ga", "As", "As", "As", "As", "As", "Ga", "Ga", "Ga", "Ga", "Ga", "As", "As", "As", "As", "As", "Ga", "Ga", "Ga", "Ga", "Ga", "As", "As", "As", "As", "As", "Ga", "Ga", "Ga", "Ga", "Ga", "As", "As", "As", "As", "Nb", "As", "Nb", "Nb", "Nb", "Nb", "Nb", "Nb", "Nb", "Nb", "N", "N", "N", "Nb", "N", "N", "N", "N", "N", "N", "N", "N", "N", "N", "N", "N", "N", "N", "N", "Nb", "Nb", "Nb", "Nb", "Nb", "Nb", "Nb", "Nb", "Nb", "Cr", "Cr", "Cr", "Cr", "Cr", "Cr", "Cr", "Cr", "Cr", "Cr", "Cr", "Cr", "Cr", "Cr", "Cr", "Cr", "Cr", "Cr", "Nb", "Nb", "Nb", "Nb", "Nb", "Nb", "Nb", "Nb", "Nb", "N", "N", "N", "N", "N", "N", "N", "N", "N", "N", "N", "N", "N", "N", "N", "N", "N", "N", "Nb", "Nb", "Nb", "Nb", "Nb", "Nb", "Nb", "Nb", "Nb", "Cr", "Cr", "Cr", "Cr", "Cr", "Cr", "Cr", "Cr", "Cr", "Cr", "Cr", "Cr", "Cr", "Cr", "Cr", "Cr", "Cr", "Cr"], "cartesian_positions_angstrom": [[2.046, 8.51, -16.386], [-3.312, 4.494, -16.371], [-0.613, 9.873, -16.364], [-0.586, 3.183, -16.371], [0.754, 5.858, -16.369], [-1.935, 7.213, -16.346], [-3.243, 11.241, -16.355], [-4.678, 8.504, -16.347], [-5.969, 5.855, -16.359], [1.38, 3.838, -16.181], [-5.281, 3.861, -16.175], [-3.948, 6.514, -16.115], [-1.288, 5.193, -16.096], [2.766, 6.53, -16.092], [0.041, 1.179, -16.096], [-2.649, 9.2, -16.073], [0.056, 7.86, -16.072], [-2.597, 2.497, -16.068], [-0.637, 9.886, -14.164], [0.774, 5.858, -14.173], [-0.593, 3.211, -14.098], [-3.312, 4.486, -14.094], [-3.147, 11.286, -14.08], [-4.752, 8.447, -14.034], [2.043, 8.493, -14.007], [-1.241, 5.242, -13.959], [-2.644, 9.232, -13.934], [-5.972, 5.867, -13.945], [-1.978, 7.224, -13.924], [-4.044, 6.524, -13.882], [-2.653, 2.498, -13.787], [2.784, 6.48, -13.786], [0.095, 1.186, -13.738], [0.055, 7.873, -13.506], [-5.145, 3.838, -13.268], [1.19, 3.934, -13.223], [2.199, 8.318, -11.774], [0.051, 5.955, -11.478], [-0.004, 10.026, -11.45], [-4.118, 5.778, -11.392], [-4.102, 10.206, -11.383], [0.146, 2.238, -11.316], [-2.032, 5.942, -10.064], [-2.072, 10.094, -9.968], [2.023, 5.84, -9.902], [-1.977, 2.197, -9.876], [-5.966, 5.97, -9.844], [-2.034, 7.996, -8.661], [2.015, 8.013, -8.607], [-6.006, 3.986, -8.463], [-2.0, 4.095, -8.443], [-6.01, 7.954, -8.424], [-0.03, 8.03, -7.196], [3.99, 8.004, -7.106], [-3.96, 8.027, -7.096], [-4.017, 3.998, -7.036], [0.005, 4.014, -7.026], [-4.008, 1.968, -5.692], [-4.003, 6.025, -5.674], [-4.009, 10.021, -5.681], [-0.008, 1.984, -5.674], [0.0, 6.056, -5.696], [2.005, 6.015, -4.253], [-2.005, 2.005, -4.253], [-2.005, 6.015, -4.253], [-2.005, 10.024, -4.253], [-6.015, 6.015, -4.253], [2.005, 8.019, -2.835], [-2.005, 4.01, -2.835], [-2.005, 8.019, -2.835], [-6.015, 4.01, -2.835], [2.005, 4.01, -2.835], [-4.01, 8.019, -1.418], [4.01, 8.019, -1.418], [0.0, 4.01, -1.418], [0.0, 8.019, -1.418], [-4.01, 4.01, -1.418], [-4.01, 10.024, 0.0], [0.0, 2.005, 0.0], [0.0, 6.015, 0.0], [-4.01, 2.005, 0.0], [-4.01, 6.015, 0.0], [-2.005, 6.015, 1.418], [-2.005, 10.024, 1.418], [-6.015, 6.015, 1.418], [2.005, 6.015, 1.418], [-2.005, 2.005, 1.418], [-2.005, 8.019, 2.835], [-6.015, 4.01, 2.835], [2.005, 4.01, 2.835], [2.005, 8.019, 2.835], [-2.005, 4.01, 2.835], [0.0, 4.01, 4.253], [0.0, 8.019, 4.253], [-4.01, 4.01, 4.253], [-4.01, 8.019, 4.253], [0.0, 0.0, 4.253], [0.005, 5.989, 5.676], [-3.972, 2.024, 5.668], [-4.021, 6.009, 5.71], [-4.069, 10.006, 5.65], [0.035, 2.032, 5.68], [-2.033, 10.018, 6.958], [-1.988, 5.944, 7.097], [-1.948, 2.095, 7.102], [1.976, 5.906, 7.146], [-6.022, 6.065, 7.181], [2.001, 8.044, 8.36], [-1.942, 8.022, 8.36], [-6.092, 3.929, 8.425], [-1.988, 4.046, 8.667], [1.904, 3.993, 8.712], [0.031, 8.214, 9.72], [-3.888, 7.978, 9.738], [3.932, 7.913, 9.766], [-4.135, 3.95, 9.821], [-1.295, 4.452, 11.087], [0.226, 6.386, 11.218], [-4.179, 9.893, 11.229], [-4.257, 5.991, 11.221], [-3.831, 1.99, 11.332], [1.595, 4.181, 11.581], [0.132, 1.557, 11.564], [-3.188, 4.911, 13.343], [-1.9, 0.972, 13.332], [-3.302, 11.582, 13.461], [-5.889, 6.169, 13.51], [-0.56, 3.512, 13.591], [-4.571, 8.938, 13.62], [0.782, 6.24, 13.653], [-0.55, 10.245, 13.794], [1.457, 4.186, 13.856], [-5.211, 4.205, 13.894], [-2.543, 9.586, 13.956], [-1.87, 7.536, 13.985], [2.741, 6.992, 13.967], [0.155, 8.246, 13.985], [-3.886, 6.867, 14.008], [-1.253, 5.506, 14.024], [-2.542, 2.909, 14.032], [0.084, 1.529, 14.166], [-4.572, 8.908, 15.968], [-3.22, 11.574, 15.993], [-0.532, 3.554, 16.011], [-5.904, 6.228, 15.996], [2.123, 8.915, 16.08], [0.781, 6.209, 16.011], [-3.234, 4.885, 16.04], [-0.547, 10.236, 16.037], [-1.879, 7.568, 16.032], [-5.227, 4.234, 16.267], [2.785, 6.923, 16.262], [-3.915, 6.877, 16.267], [-2.542, 2.9, 16.292], [-2.574, 9.598, 16.278], [-1.233, 5.523, 16.289], [0.163, 8.234, 16.288], [1.462, 4.214, 16.306], [0.113, 1.54, 16.307], [-4.561, 8.907, 18.026], [-1.887, 7.566, 18.027], [0.791, 6.228, 18.046], [-5.893, 6.227, 18.05], [-3.226, 4.892, 18.066], [-0.547, 3.557, 18.063], [-3.222, 11.575, 18.05], [-0.55, 10.244, 18.05], [2.126, 8.903, 18.088], [-2.553, 9.567, 19.306], [0.116, 8.231, 19.316], [2.793, 6.892, 19.316], [-3.889, 6.899, 19.31], [-1.216, 5.563, 19.316], [1.459, 4.225, 19.316], [-5.227, 4.222, 19.316], [-2.555, 2.888, 19.325], [0.123, 1.549, 19.324], [-4.558, 8.901, 21.054], [-1.885, 7.565, 21.056], [0.788, 6.227, 21.059], [-5.896, 6.228, 21.059], [-3.221, 4.892, 21.062], [-0.547, 3.555, 21.065], [-3.221, 11.574, 21.06], [-0.55, 10.237, 21.061], [2.125, 8.901, 21.066], [-2.554, 9.568, 21.36], [0.121, 8.231, 21.365], [2.793, 6.894, 21.367], [-3.891, 6.895, 21.361], [-1.217, 5.558, 21.366], [1.458, 4.222, 21.367], [-5.226, 4.222, 21.367], [-2.554, 2.885, 21.373], [0.12, 1.548, 21.373], [-4.559, 8.902, 23.409], [-1.886, 7.565, 23.406], [0.786, 6.227, 23.413], [-5.898, 6.228, 23.412], [-3.222, 4.892, 23.412], [-0.549, 3.555, 23.416], [-3.223, 11.574, 23.413], [-0.551, 10.238, 23.415], [2.124, 8.901, 23.421], [-2.555, 9.571, 23.716], [0.122, 8.235, 23.72], [2.791, 6.898, 23.723], [-3.893, 6.898, 23.716], [-1.217, 5.56, 23.717], [1.457, 4.224, 23.722], [-5.227, 4.226, 23.721], [-2.554, 2.887, 23.725], [0.119, 1.551, 23.727], [-4.562, 8.902, 25.459], [-1.884, 7.567, 25.452], [0.795, 6.232, 25.463], [-5.891, 6.23, 25.462], [-3.224, 4.891, 25.462], [-0.548, 3.552, 25.464], [-3.222, 11.58, 25.461], [-0.541, 10.241, 25.465], [2.123, 8.904, 25.473], [-2.551, 9.567, 26.688], [0.123, 8.234, 26.732], [2.795, 6.9, 26.746], [-3.891, 6.897, 26.724], [-1.214, 5.565, 26.69], [1.46, 4.221, 26.739], [-5.218, 4.226, 26.732], [-2.557, 2.888, 26.754], [0.121, 1.551, 26.739]]}, "structure_relaxed_in_r2scan": {"lattice_angstrom": [[4.01, 8.019, 0.0], [-8.019, 4.01, 0.0], [4.475, 1.983, 44.709]], "species": ["Nb", "Nb", "Nb", "Nb", "Nb", "Nb", "Nb", "Nb", "Nb", "N", "N", "N", "N", "N", "N", "N", "N", "N", "N", "N", "N", "N", "N", "N", "N", "Nb", "Nb", "N", "N", "Nb", "Nb", "Nb", "Nb", "Nb", "Nb", "Nb", "Nb", "As", "As", "As", "As", "As", "Ga", "Ga", "Ga", "Ga", "Ga", "As", "As", "As", "As", "As", "Ga", "Ga", "Ga", "Ga", "Ga", "As", "As", "As", "As", "As", "Ga", "Ga", "Ga", "Ga", "Ga", "As", "As", "As", "As", "As", "Ga", "Ga", "Ga", "Ga", "Ga", "As", "As", "As", "As", "As", "Ga", "Ga", "Ga", "Ga", "Ga", "As", "As", "As", "As", "As", "Ga", "Ga", "Ga", "Ga", "Ga", "As", "As", "As", "As", "As", "Ga", "Ga", "Ga", "Ga", "Ga", "As", "As", "As", "As", "As", "Ga", "Ga", "Ga", "Ga", "Ga", "As", "As", "As", "As", "Nb", "As", "Nb", "Nb", "Nb", "Nb", "Nb", "Nb", "Nb", "Nb", "N", "N", "N", "Nb", "N", "N", "N", "N", "N", "N", "N", "N", "N", "N", "N", "N", "N", "N", "N", "Nb", "Nb", "Nb", "Nb", "Nb", "Nb", "Nb", "Nb", "Nb", "Cr", "Cr", "Cr", "Cr", "Cr", "Cr", "Cr", "Cr", "Cr", "Cr", "Cr", "Cr", "Cr", "Cr", "Cr", "Cr", "Cr", "Cr", "Nb", "Nb", "Nb", "Nb", "Nb", "Nb", "Nb", "Nb", "Nb", "N", "N", "N", "N", "N", "N", "N", "N", "N", "N", "N", "N", "N", "N", "N", "N", "N", "N", "Nb", "Nb", "Nb", "Nb", "Nb", "Nb", "Nb", "Nb", "Nb", "Cr", "Cr", "Cr", "Cr", "Cr", "Cr", "Cr", "Cr", "Cr", "Cr", "Cr", "Cr", "Cr", "Cr", "Cr", "Cr", "Cr", "Cr"], "cartesian_positions_angstrom": [[2.007, 8.283, -16.329], [-3.357, 4.268, -16.323], [-0.631, 9.659, -16.274], [-0.602, 2.958, -16.329], [0.717, 5.631, -16.316], [-1.919, 6.976, -16.274], [-3.265, 11.032, -16.302], [-4.739, 8.295, -16.305], [-5.987, 5.619, -16.284], [1.347, 3.608, -16.111], [-5.309, 3.629, -16.033], [-3.953, 6.316, -16.102], [-1.34, 4.944, -16.052], [2.742, 6.317, -16.056], [-0.003, 0.957, -16.054], [-2.69, 8.967, -16.048], [0.042, 7.649, -15.991], [-2.613, 2.29, -16.042], [-0.683, 9.625, -14.03], [0.766, 5.596, -14.147], [-0.619, 2.986, -14.057], [-3.319, 4.272, -14.051], [-3.185, 11.073, -14.02], [-4.796, 8.224, -13.997], [2.017, 8.289, -13.986], [-1.28, 5.01, -13.889], [-2.682, 9.0, -13.958], [-5.997, 5.657, -13.938], [-2.003, 7.005, -13.968], [-4.046, 6.3, -13.899], [-2.703, 2.276, -13.735], [2.763, 6.276, -13.734], [0.053, 0.978, -13.672], [0.035, 7.565, -13.573], [-5.211, 3.658, -13.334], [1.2, 3.681, -13.251], [2.009, 8.126, -11.762], [0.006, 5.877, -11.454], [0.206, 10.177, -11.312], [-4.166, 5.691, -11.366], [-4.225, 10.005, -11.337], [0.122, 2.074, -11.282], [-2.061, 5.949, -10.06], [-2.052, 10.094, -10.111], [1.918, 5.853, -9.826], [-1.888, 2.268, -9.802], [-5.999, 5.924, -9.823], [-2.044, 8.033, -8.688], [1.993, 8.058, -8.588], [-6.004, 3.923, -8.471], [-1.97, 4.156, -8.366], [-6.04, 7.929, -8.401], [-0.053, 8.044, -7.201], [3.992, 7.992, -7.115], [-3.961, 8.03, -7.119], [-4.023, 3.99, -7.038], [0.016, 4.025, -6.969], [-4.013, 1.969, -5.676], [-4.006, 6.027, -5.675], [-4.012, 10.016, -5.677], [-0.009, 1.97, -5.66], [0.005, 6.081, -5.672], [2.005, 6.015, -4.253], [-2.005, 2.005, -4.253], [-2.005, 6.015, -4.253], [-2.005, 10.024, -4.253], [-6.015, 6.015, -4.253], [2.005, 8.019, -2.835], [-2.005, 4.01, -2.835], [-2.005, 8.019, -2.835], [-6.015, 4.01, -2.835], [2.005, 4.01, -2.835], [-4.01, 8.019, -1.418], [4.01, 8.019, -1.418], [0.0, 4.01, -1.418], [0.0, 8.019, -1.418], [-4.01, 4.01, -1.418], [-4.01, 10.024, 0.0], [0.0, 2.005, 0.0], [0.0, 6.015, 0.0], [-4.01, 2.005, 0.0], [-4.01, 6.015, 0.0], [-2.005, 6.015, 1.418], [-2.005, 10.024, 1.418], [-6.015, 6.015, 1.418], [2.005, 6.015, 1.418], [-2.005, 2.005, 1.418], [-2.005, 8.019, 2.835], [-6.015, 4.01, 2.835], [2.005, 4.01, 2.835], [2.005, 8.019, 2.835], [-2.005, 4.01, 2.835], [0.0, 4.01, 4.253], [0.0, 8.019, 4.253], [-4.01, 4.01, 4.253], [-4.01, 8.019, 4.253], [0.0, 0.0, 4.253], [0.029, 5.988, 5.669], [-3.957, 2.027, 5.671], [-4.019, 6.012, 5.699], [-4.052, 10.006, 5.649], [0.01, 2.042, 5.659], [-2.015, 10.019, 6.968], [-1.968, 5.934, 7.079], [-1.944, 2.107, 7.134], [2.002, 5.914, 7.155], [-6.046, 6.102, 7.131], [2.031, 8.047, 8.386], [-1.881, 8.005, 8.342], [-6.184, 3.987, 8.353], [-2.028, 4.064, 8.701], [1.904, 3.994, 8.695], [0.076, 8.206, 9.756], [-3.862, 7.914, 9.662], [3.932, 7.93, 9.864], [-4.256, 4.084, 9.735], [-1.207, 4.45, 11.105], [0.272, 6.411, 11.316], [-3.984, 9.812, 11.187], [-4.169, 6.006, 11.224], [-4.181, 2.134, 11.176], [1.726, 4.14, 11.601], [0.251, 1.606, 11.618], [-2.816, 4.966, 13.366], [-1.458, 0.935, 13.705], [-2.894, 11.643, 13.598], [-5.538, 6.233, 13.526], [-0.197, 3.549, 13.63], [-4.202, 8.976, 13.606], [1.137, 6.282, 13.71], [-0.174, 10.275, 13.642], [1.829, 4.238, 13.878], [-4.828, 4.242, 13.888], [-2.184, 9.631, 13.986], [-1.466, 7.572, 13.861], [3.144, 6.946, 13.988], [0.533, 8.318, 13.986], [-3.516, 6.935, 13.984], [-0.886, 5.536, 14.04], [-2.217, 2.958, 13.994], [0.547, 1.605, 14.218], [-4.186, 8.928, 15.964], [-2.827, 11.634, 15.963], [-0.144, 3.591, 16.007], [-5.521, 6.275, 16.021], [2.513, 8.956, 15.97], [1.145, 6.265, 15.994], [-2.861, 4.942, 16.006], [-0.184, 10.271, 16.017], [-1.489, 7.613, 15.988], [-4.825, 4.266, 16.259], [3.182, 6.931, 16.254], [-3.521, 6.926, 16.252], [-2.185, 2.96, 16.257], [-2.21, 9.634, 16.252], [-0.874, 5.559, 16.283], [0.532, 8.294, 16.269], [1.85, 4.276, 16.288], [0.505, 1.589, 16.34], [-4.18, 8.946, 18.021], [-1.508, 7.608, 18.009], [1.162, 6.278, 18.024], [-5.508, 6.276, 18.05], [-2.849, 4.939, 18.048], [-0.166, 3.604, 18.052], [-2.837, 11.618, 18.031], [-0.174, 10.282, 18.031], [2.499, 8.948, 18.028], [-2.177, 9.618, 19.262], [0.499, 8.28, 19.269], [3.17, 6.945, 19.269], [-3.508, 6.945, 19.27], [-0.838, 5.611, 19.275], [1.838, 4.275, 19.273], [-4.848, 4.272, 19.273], [-2.175, 2.936, 19.275], [0.498, 1.598, 19.288], [-4.182, 8.953, 21.013], [-1.498, 7.623, 21.01], [1.161, 6.269, 21.016], [-5.528, 6.28, 21.019], [-2.839, 4.934, 21.017], [-0.161, 3.61, 21.031], [-2.832, 11.623, 21.019], [-0.177, 10.288, 21.02], [2.501, 8.956, 21.011], [-2.18, 9.616, 21.308], [0.506, 8.282, 21.314], [3.17, 6.952, 21.308], [-3.51, 6.944, 21.308], [-0.845, 5.615, 21.318], [1.842, 4.275, 21.321], [-4.842, 4.281, 21.316], [-2.173, 2.935, 21.318], [0.492, 1.595, 21.328], [-4.177, 8.956, 23.345], [-1.508, 7.622, 23.347], [1.166, 6.271, 23.35], [-5.522, 6.283, 23.349], [-2.836, 4.936, 23.353], [-0.17, 3.608, 23.366], [-2.84, 11.618, 23.349], [-0.172, 10.29, 23.351], [2.505, 8.959, 23.356], [-2.172, 9.618, 23.644], [0.506, 8.278, 23.647], [3.163, 6.956, 23.642], [-3.514, 6.939, 23.638], [-0.841, 5.623, 23.649], [1.842, 4.273, 23.653], [-4.847, 4.286, 23.645], [-2.178, 2.932, 23.657], [0.502, 1.594, 23.652], [-4.182, 8.956, 25.386], [-1.511, 7.616, 25.39], [1.166, 6.277, 25.395], [-5.516, 6.281, 25.396], [-2.84, 4.937, 25.398], [-0.168, 3.606, 25.404], [-2.844, 11.626, 25.388], [-0.168, 10.292, 25.394], [2.504, 8.956, 25.406], [-2.179, 9.615, 26.591], [0.501, 8.288, 26.635], [3.17, 6.948, 26.64], [-3.515, 6.949, 26.624], [-0.841, 5.611, 26.625], [1.837, 4.274, 26.637], [-4.836, 4.279, 26.624], [-2.178, 2.939, 26.664], [0.495, 1.608, 26.647]]}}], "notes_on_the_results": {"notes": ["in cell 1 the two interfaces together are rich in the semiconductor's anions, as the search could choose among a face's endings and add atoms; a real contact with fewer to draw on could have another barrier", "the search could add or remove atoms at the chemical potentials given, as if from a reservoir, and the interface energy includes what that gained; had the two crystals been their only source, with pure elements left over, the same cells would give 2.75 J/m², or less if those elements reacted in turn", "the calculated gap is 0.2 to 0.4 eV narrower than the measured one"]}, "run_times": ["structure search with the learned potential PET-MAD, 3 runs (196 to 231 atoms): 942 to 1,391 s each on 16 vCPUs (AMD EPYC).", "r²SCAN relaxation in our DFT code (231 atoms): 1,043 s on 60 vCPUs (AMD EPYC).", "r²SCAN single point in our DFT code (231 atoms): 2,832 s on 60 vCPUs (Intel Xeon)."]}